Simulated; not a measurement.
{"formula": "CuNiS2", "space_group": "P-4m2", "property": "Bader charges", "method": {"name": "r²SCAN, with Bader's analysis of the density", "program": "our DFT code", "known_error": "In our tests on over 100 crystals, our DFT code's and VASP's mean charges of an element differed by 0.01 e in the median, and by about 0.3 e at most, in perchlorates, where our DFT code's match a calculation with all the electrons."}, "notes": ["A Bader charge is not an oxidation state: in a salt it's usually smaller, and in an alloy it also counts how the atoms share the space.", "Our own script averages the atoms' charges, and gives any maximum of the density on a bond between two like atoms of a non-metal or metalloid to those atoms.", "Electrons between the atoms, as in an electride, count as an atom's unless the density has a maximum there.", "The remaining notes are on the crystal's structure and ground state.", "Without a U, r²SCAN can turn an insulating sulfide or selenide with moments into a metal, as r²SCAN did GaV₄S₈ in our tests, though most such metals had no gap in HSE06 either.", "r²SCAN can give a metal moments that are too large, or that the real one lacks, and can choose the wrong order."], "caution": "The crystal's structure or ground state is in some doubt; see the notes after the results.", "values": {"mean_charges_e": {"Cu": 0.63, "Ni": 0.7, "S": -0.67}, "mean_basin_volumes_Å3": {"Cu": 12.7, "Ni": 11.9, "S": 21.3}}, "structure": {"cell": {"a": 3.628, "c": 5.108}, "sites": [["Cu", "1a", 0, 0, 0], ["Ni", "1c", 0.5, 0.5, 0.5], ["S", "2g", 0, 0.5, 0.2608]], "relaxed_in": "r²SCAN", "starting_structure": "a calculated one from the Alexandria database"}, "ground_state": {"method": "r²SCAN", "program": "our DFT code", "energy_above_hull_meV_per_atom": 32, "magnetic_order": "antiferromagnetic"}, "notes_on_the_results": {"notes": ["The remaining notes are on the crystal's structure and ground state.", "Another structure of this formula, one from Alexandria in space group Cmc2_1, lies 12 meV per atom below the crystal."]}, "run_times": {"this_property": ["Our DFT code, r²SCAN single point with Bader charges (16 atoms, 800 k-points, spin-polarised): 75 s on 16 vCPUs (AMD EPYC)."]}}